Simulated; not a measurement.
{"formula": "C11H14N2O7S", "space_group": "P2_1", "property": "electric field gradients and quadrupole couplings", "method": {"name": "r²SCAN+rVV10", "program": "dft", "known_error": "In our tests on 74 crystals, 83 quadrupole couplings of various elements lay typically 10% from the measured ones, and within 25% four times in five, though small ones can be far off."}, "notes": ["The gradients are for atoms at rest. Vzz is the tensor's principal value of largest size. A coupling is the size of eQVzz/h, for the isotope's tabulated quadrupole moment Q (Stone, IAEA, INDC(NDS)-0833, 2021). A site's number counts its element's sites in the structure's order.", "Our tests had no ²H, and no ¹⁴N in a molecule. Where water or a CH₃, NH₃ or NH₄ group turns, a measured coupling is an average, and can be far smaller.", "The remaining notes are on the crystal's structure and ground state.", "In a crystal of molecules, the gap in r²SCAN+rVV10 was typically 35 to 45% narrower than by G₀W₀ in our tests."], "caution": "Some of these results are doubtful; see the notes after them.", "values": {"sites": {"C1": {"Vzz_1e21_V_per_m2": 3.43, "asymmetry": 0.39}, "C2": {"Vzz_1e21_V_per_m2": 4.56, "asymmetry": 0.29}, "C3": {"Vzz_1e21_V_per_m2": 3.24, "asymmetry": 0.89}, "C4": {"Vzz_1e21_V_per_m2": 2.08, "asymmetry": 0.5}, "C5": {"Vzz_1e21_V_per_m2": -3.52, "asymmetry": 0.83}, "C6": {"Vzz_1e21_V_per_m2": 3.99, "asymmetry": 0.47}, "C7": {"Vzz_1e21_V_per_m2": -1.57, "asymmetry": 0.99}, "C8": {"Vzz_1e21_V_per_m2": 2.87, "asymmetry": 0.53}, "C9": {"Vzz_1e21_V_per_m2": 1.16, "asymmetry": 0.8}, "C10": {"Vzz_1e21_V_per_m2": 2.1, "asymmetry": 0.73}, "C11": {"Vzz_1e21_V_per_m2": -3.72, "asymmetry": 0.61}, "H1": {"Vzz_1e21_V_per_m2": 2.62, "asymmetry": 0.03, "isotope": "2H", "quadrupole_coupling_size_MHz": 0.181, "highest_NQR_line_MHz": 0.137}, "H2": {"Vzz_1e21_V_per_m2": 2.64, "asymmetry": 0.08, "isotope": "2H", "quadrupole_coupling_size_MHz": 0.182, "highest_NQR_line_MHz": 0.14}, "H3": {"Vzz_1e21_V_per_m2": 2.55, "asymmetry": 0.05, "isotope": "2H", "quadrupole_coupling_size_MHz": 0.176, "highest_NQR_line_MHz": 0.135}, "H4": {"Vzz_1e21_V_per_m2": 2.65, "asymmetry": 0.08, "isotope": "2H", "quadrupole_coupling_size_MHz": 0.183, "highest_NQR_line_MHz": 0.141}, "H5": {"Vzz_1e21_V_per_m2": 2.62, "asymmetry": 0.04, "isotope": "2H", "quadrupole_coupling_size_MHz": 0.181, "highest_NQR_line_MHz": 0.137}, "H6": {"Vzz_1e21_V_per_m2": 2.3, "asymmetry": 0.2, "isotope": "2H", "quadrupole_coupling_size_MHz": 0.159, "highest_NQR_line_MHz": 0.127}, "H7": {"Vzz_1e21_V_per_m2": 2.7, "asymmetry": 0.07, "isotope": "2H", "quadrupole_coupling_size_MHz": 0.187, "highest_NQR_line_MHz": 0.144}, "H8": {"Vzz_1e21_V_per_m2": 2.71, "asymmetry": 0.03, "isotope": "2H", "quadrupole_coupling_size_MHz": 0.187, "highest_NQR_line_MHz": 0.142}, "H9": {"Vzz_1e21_V_per_m2": 3.74, "asymmetry": 0.16, "isotope": "2H", "quadrupole_coupling_size_MHz": 0.258, "highest_NQR_line_MHz": 0.204}, "H10": {"Vzz_1e21_V_per_m2": 2.85, "asymmetry": 0.08, "isotope": "2H", "quadrupole_coupling_size_MHz": 0.197, "highest_NQR_line_MHz": 0.152}, "H11": {"Vzz_1e21_V_per_m2": 2.84, "asymmetry": 0.06, "isotope": "2H", "quadrupole_coupling_size_MHz": 0.196, "highest_NQR_line_MHz": 0.15}, "H12": {"Vzz_1e21_V_per_m2": 2.32, "asymmetry": 0.03, "isotope": "2H", "quadrupole_coupling_size_MHz": 0.16, "highest_NQR_line_MHz": 0.121}, "H13": {"Vzz_1e21_V_per_m2": 2.6, "asymmetry": 0.07, "isotope": "2H", "quadrupole_coupling_size_MHz": 0.18, "highest_NQR_line_MHz": 0.138}, "H14": {"Vzz_1e21_V_per_m2": 2.57, "asymmetry": 0.06, "isotope": "2H", "quadrupole_coupling_size_MHz": 0.178, "highest_NQR_line_MHz": 0.136}, "O1": {"Vzz_1e21_V_per_m2": -13.7, "asymmetry": 0.5, "isotope": "17O", "quadrupole_coupling_size_MHz": 8.49, "highest_NQR_line_MHz": 2.44}, "O2": {"Vzz_1e21_V_per_m2": 18.5, "asymmetry": 0.94, "isotope": "17O", "quadrupole_coupling_size_MHz": 11.5, "highest_NQR_line_MHz": 3.06}, "O3": {"Vzz_1e21_V_per_m2": -18.7, "asymmetry": 0.92, "isotope": "17O", "quadrupole_coupling_size_MHz": 11.6, "highest_NQR_line_MHz": 3.1}, "O4": {"Vzz_1e21_V_per_m2": 11.9, "asymmetry": 0.11, "isotope": "17O", "quadrupole_coupling_size_MHz": 7.34, "highest_NQR_line_MHz": 2.2}, "O5": {"Vzz_1e21_V_per_m2": -16.9, "asymmetry": 0.95, "isotope": "17O", "quadrupole_coupling_size_MHz": 10.5, "highest_NQR_line_MHz": 2.8}, "O6": {"Vzz_1e21_V_per_m2": 12.2, "asymmetry": 0.17, "isotope": "17O", "quadrupole_coupling_size_MHz": 7.52, "highest_NQR_line_MHz": 2.24}, "O7": {"Vzz_1e21_V_per_m2": -13.9, "asymmetry": 0.57, "isotope": "17O", "quadrupole_coupling_size_MHz": 8.58, "highest_NQR_line_MHz": 2.44}, "N1": {"Vzz_1e21_V_per_m2": -5.21, "asymmetry": 0.72, "Vzz_axis": "at 89° to the line to its nearest atom, an H", "isotope": "14N", "quadrupole_coupling_size_MHz": 2.58, "highest_NQR_line_MHz": 2.4}, "N2": {"Vzz_1e21_V_per_m2": -6.98, "asymmetry": 0.01, "Vzz_axis": "at 88° to its shortest bond (to C)", "isotope": "14N", "quadrupole_coupling_size_MHz": 3.45, "highest_NQR_line_MHz": 2.6}, "S": {"Vzz_1e21_V_per_m2": -2.28, "asymmetry": 0.23, "isotope": "33S", "quadrupole_coupling_size_MHz": 3.82, "highest_NQR_line_MHz": 1.93}}}, "structure": {"cell": {"a": 5.155, "b": 7.095, "c": 17.092, "beta": 89.32}, "sites": [["C", "2a", -0.0087, 0, 0.2379], ["C", "2a", 0.0392, 0.207, 0.2238], ["C", "2a", 0.1942, 0.8288, 0.5342], ["C", "2a", 0.2033, 0.43, 0.0501], ["C", "2a", 0.2168, 0.4501, 0.3001], ["C", "2a", 0.2762, 0.6049, 0.0962], ["C", "2a", 0.3077, 0.2551, 0.1918], ["C", "2a", 0.3426, 0.4605, 0.2187], ["C", "2a", 0.3582, 0.6815, 0.562], ["C", "2a", 0.4289, 0.0501, 0.6173], ["C", "2a", 0.4519, 0.2239, 0.387], ["H", "2a", -0.005, 0.404, 0.0522], ["H", "2a", 0.054, 0.9231, 0.1855], ["H", "2a", 0.1119, 0.7612, 0.8145], ["H", "2a", 0.1085, 0.9496, 0.2868], ["H", "2a", 0.135, 0.5863, 0.3168], ["H", "2a", 0.1314, 0.1175, 0.5442], ["H", "2a", 0.1789, 0.7275, 0.072], ["H", "2a", 0.2692, 0.4407, 0.9893], ["H", "2a", 0.3057, 0.3734, 0.709], ["H", "2a", 0.3238, 0.5381, 0.5436], ["H", "2a", 0.3183, 0.1192, 0.3654], ["H", "2a", 0.4564, 0.1636, 0.2173], ["H", "2a", 0.4863, 0.6301, 0.0935], ["H", "2a", 0.4537, 1.005, 0.78], ["O", "2a", 0.0163, 0.8127, 0.4864], ["O", "2a", 0.0246, 0.3119, 0.2973], ["O", "2a", 0.192, 0.5885, 0.1757], ["O", "2a", 0.2367, 0.0604, 0.0611], ["O", "2a", 0.2773, 0.4722, 0.7475], ["O", "2a", 0.3632, 0.7498, 0.9233], ["O", "2a", 0.458, 0.2103, 0.6433], ["N", "2a", 0.2438, 0.0057, 0.5644], ["N", "2a", 0.4133, 0.4025, 0.3599], ["S", "2a", 0.3594, 0.2302, 0.089]], "relaxed_in": "r²SCAN+rVV10", "starting_structure": "a measured one from the Crystallography Open Database"}, "ground_state": {"method": "r²SCAN+rVV10", "program": "dft", "energy_above_hull_meV_per_atom": 240, "magnetic_order": "none"}, "notes_on_the_results": {"notes": ["By Löwdin's projections, N1's p orbital along the axis of Vzz holds 1.53 electrons, and the two across it 1.26 each on average; N2's p orbital along the axis of Vzz holds 1.53 electrons, and the two across it 1.19 each on average. These counts move charge from anions to cations, so they compare only between sites with like neighbours, and to about 0.03 electron. In our tests such counts followed large changes of a gradient, but not always those of about 10%.", "Where the asymmetry is near 1, Vzz's sign and axis say little."]}, "run_times": {"this_property": ["r²SCAN+rVV10 single point with electric field gradients (70 atoms, 72 k-points): 17 s on 16 vCPUs (AMD EPYC).", "r²SCAN+rVV10 single point (70 atoms, 72 k-points): 80 s on 16 vCPUs (Intel Xeon).", "Together these used 26 vCPU-minutes."]}}